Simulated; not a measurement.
{"series": "the step H in the N vacancy → the vacancy + H on a nearby anion, in a cell of charge +2, at the N vacancy of Al₀.₂₅Ga₀.₇₅N in a stack of Si₃N₄ on the polar faces of Al₀.₂₅Ga₀.₇₅N, by its depth at interface 2, the N face, (000-1), of Al₀.₂₅Ga₀.₇₅N under Si₃N₄", "what_changes": "its depth, and with it the local bonds and strain, which differ from site to site", "about": "These values are gathered from the members' own records, and the series may have further members that aren't given here. A pair of members is compared in the methods that have both. The methods disagree on it if two put it in opposite orders, each by more than any stated margin, and it's otherwise too close to tell if one is within that margin. Signs are counted likewise. A percentage is null where the mean size is within the margin. Agreement between methods doesn't show that they're right.", "quantities": [{"quantity": "the barrier from the start, in eV", "methods_and_checks": ["Plane-wave PAW DFT, with waves that fade out about a cutoff of 510 eV and end at 561, the one k-point (¼, ¼, ¼) and 0.01 eV of Gaussian smearing. A learned potential proposed each route, and r²SCAN and HSE06 each relaxed its ends and its elastic band, unless a member's note says otherwise. The other hybrids are single points on HSE06's path, and the other functionals on r²SCAN's. Each member has its own lowest route, so the partner atoms can differ, as well as what the series changes. A route has a start and an end. Each is this route's own local minimum, with the reactants or the products side by side, and their lowest form can lie well under it. Against 10 measured activation energies of H₂'s reaction with dangling bonds and of the H's loss, with zero-point terms, HSE06 was 0.35 eV off on average (16% of their size). That missed our marks, but beat predicting no change between like cases. The others' mean misses were: HISS 0.36 eV (17%), r²SCAN 0.39 eV (18%). At the Si and Ge of a channel, its barriers counted from H₂ in the gas were on average 0.33 eV too low (21%), and its energies to free an H atom 0.48 eV too high (18%). Some of the measured barriers count from H₂ dissolved in the oxide, which could move that first error by 0.1 eV (6%) either way. Those are all in Si, SiGe, SiC or SiO₂, and no other material's, passivant's or step's energy was checked."], "members": [{"member": "at a depth of 0.8 Å (N4, which was bonded to three Ga and one Si)", "note": "The two paths differ in whether Ga18–Si188 changes, so some of the functionals' spread may come from that.", "HSE06": 1.9, "HISS": 2.17, "r²SCAN": 1.82}, {"member": "at a depth of 5.8 Å (N65, which was bonded to two Al and two Ga)", "note": "In r²SCAN another route's end, with the products placed otherwise, lies 0.09 eV under this one's, so the barrier from there is that much higher.", "HSE06": 2.23, "HISS": 2.51, "r²SCAN": 2.16}], "agreement": {"margin": 0.05, "all methods": {"on_each_member's_sign": {"agree": 2, "disagree": 0}, "on_each_pair's_order": {"agree": 1, "disagree": 0}}, "HISS against HSE06": {"on_each_member's_sign": {"agree": 2, "disagree": 0}, "on_each_pair's_order": {"agree": 1, "disagree": 0}, "mean_difference": 0.275, "mean_absolute_difference_as_percent_of_the_mean_size": 13.3, "mean_absolute_difference_in_changes_between_members_as_percent_of_their_mean_size": 3.0}, "r²SCAN against HSE06": {"on_each_member's_sign": {"agree": 2, "disagree": 0}, "on_each_pair's_order": {"agree": 1, "disagree": 0}, "mean_difference": -0.075, "mean_absolute_difference_as_percent_of_the_mean_size": 3.6, "mean_absolute_difference_in_changes_between_members_as_percent_of_their_mean_size": 3.0}}}, {"quantity": "the reverse barrier, in eV", "methods_and_checks": ["Plane-wave PAW DFT, with waves that fade out about a cutoff of 510 eV and end at 561, the one k-point (¼, ¼, ¼) and 0.01 eV of Gaussian smearing. A learned potential proposed each route, and r²SCAN and HSE06 each relaxed its ends and its elastic band, unless a member's note says otherwise. The other hybrids are single points on HSE06's path, and the other functionals on r²SCAN's. Each member has its own lowest route, so the partner atoms can differ, as well as what the series changes. A route has a start and an end. Each is this route's own local minimum, with the reactants or the products side by side, and their lowest form can lie well under it. Against 10 measured activation energies of H₂'s reaction with dangling bonds and of the H's loss, with zero-point terms, HSE06 was 0.35 eV off on average (16% of their size). That missed our marks, but beat predicting no change between like cases. The others' mean misses were: HISS 0.36 eV (17%), r²SCAN 0.39 eV (18%). At the Si and Ge of a channel, its barriers counted from H₂ in the gas were on average 0.33 eV too low (21%), and its energies to free an H atom 0.48 eV too high (18%). Some of the measured barriers count from H₂ dissolved in the oxide, which could move that first error by 0.1 eV (6%) either way. Those are all in Si, SiGe, SiC or SiO₂, and no other material's, passivant's or step's energy was checked."], "members": [{"member": "at a depth of 0.8 Å (N4, which was bonded to three Ga and one Si)", "note": "The two paths differ in whether Ga18–Si188 changes, so some of the functionals' spread may come from that.", "HSE06": 3.44, "HISS": 3.61, "r²SCAN": 3.29}, {"member": "at a depth of 5.8 Å (N65, which was bonded to two Al and two Ga)", "note": "In r²SCAN another route's end, with the products placed otherwise, lies 0.09 eV under this one's, so the barrier from there is that much higher.", "HSE06": 0.77, "HISS": 0.85, "r²SCAN": 0.64}], "agreement": {"margin": 0.05, "all methods": {"on_each_member's_sign": {"agree": 2, "disagree": 0}, "on_each_pair's_order": {"agree": 1, "disagree": 0}}, "HISS against HSE06": {"on_each_member's_sign": {"agree": 2, "disagree": 0}, "on_each_pair's_order": {"agree": 1, "disagree": 0}, "mean_difference": 0.125, "mean_absolute_difference_as_percent_of_the_mean_size": 5.9, "mean_absolute_difference_in_changes_between_members_as_percent_of_their_mean_size": 3.4}, "r²SCAN against HSE06": {"on_each_member's_sign": {"agree": 2, "disagree": 0}, "on_each_pair's_order": {"agree": 1, "disagree": 0}, "mean_difference": -0.14, "mean_absolute_difference_as_percent_of_the_mean_size": 6.7, "mean_absolute_difference_in_changes_between_members_as_percent_of_their_mean_size": 0.7}}}, {"quantity": "the reaction energy, in eV", "methods_and_checks": ["Plane-wave PAW DFT, with waves that fade out about a cutoff of 510 eV and end at 561, the one k-point (¼, ¼, ¼) and 0.01 eV of Gaussian smearing. A learned potential proposed each route, and r²SCAN and HSE06 each relaxed its ends and its elastic band, unless a member's note says otherwise. The other hybrids are single points on HSE06's path, and the other functionals on r²SCAN's. Each member has its own lowest route, so the partner atoms can differ, as well as what the series changes. A route has a start and an end. Each is this route's own local minimum, with the reactants or the products side by side, and their lowest form can lie well under it. Against 10 measured activation energies of H₂'s reaction with dangling bonds and of the H's loss, with zero-point terms, HSE06 was 0.35 eV off on average (16% of their size). That missed our marks, but beat predicting no change between like cases. The others' mean misses were: HISS 0.36 eV (17%), r²SCAN 0.39 eV (18%). At the Si and Ge of a channel, its barriers counted from H₂ in the gas were on average 0.33 eV too low (21%), and its energies to free an H atom 0.48 eV too high (18%). Some of the measured barriers count from H₂ dissolved in the oxide, which could move that first error by 0.1 eV (6%) either way. Those are all in Si, SiGe, SiC or SiO₂, and no other material's, passivant's or step's energy was checked."], "members": [{"member": "at a depth of 0.8 Å (N4, which was bonded to three Ga and one Si)", "note": "The two paths differ in whether Ga18–Si188 changes, so some of the functionals' spread may come from that.", "HSE06": -1.54, "HISS": -1.44, "r²SCAN": -1.48}, {"member": "at a depth of 5.8 Å (N65, which was bonded to two Al and two Ga)", "note": "In r²SCAN another route's end, with the products placed otherwise, lies 0.09 eV under this one's, so the barrier from there is that much higher.", "HSE06": 1.46, "HISS": 1.65, "r²SCAN": 1.52}], "agreement": {"margin": 0.05, "all methods": {"on_each_member's_sign": {"agree": 2, "disagree": 0}, "on_each_pair's_order": {"agree": 1, "disagree": 0}}, "HISS against HSE06": {"on_each_member's_sign": {"agree": 2, "disagree": 0}, "on_each_pair's_order": {"agree": 1, "disagree": 0}, "mean_difference": 0.145, "mean_absolute_difference_as_percent_of_the_mean_size": 9.7, "mean_absolute_difference_in_changes_between_members_as_percent_of_their_mean_size": 3.0}, "r²SCAN against HSE06": {"on_each_member's_sign": {"agree": 2, "disagree": 0}, "on_each_pair's_order": {"agree": 1, "disagree": 0}, "mean_difference": 0.06, "mean_absolute_difference_as_percent_of_the_mean_size": 4.0, "mean_absolute_difference_in_changes_between_members_as_percent_of_their_mean_size": 0.0}}}]}